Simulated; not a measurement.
{"formula": "Y6S5", "space_group": "C2/m", "property": "plasma frequency and Fermi velocity", "method": {"name": "r²SCAN", "program": "The DFT code and BoltzTraP2 26.3.1", "known_error": "In our tests on 28 metals, its plasma frequencies missed the measured ones by 13% in the median and were mostly too high, most of all in the magnets Fe and FeSn, at 1.7 and 2.6 times the measured."}, "notes": ["BoltzTraP2 interpolated the bands from 1642 irreducible k-points. The sums over the Fermi surface are at 300 K, without spin–orbit coupling. The plasma frequency is Drude's, unscreened. All electrons are taken to have one mean free path λ, which isn't calculated. Correlations that make electrons heavier are left out."], "values": {"plasma_frequency_eV": 2.77, "rms_fermi_velocity_1e5_m_per_s": 3.94, "resistivity_times_mean_free_path_1e-16_ohm_m2": 27.0, "lowest_plasma_frequency_eV": 2.61, "highest_plasma_frequency_eV": 2.98, "resistivity_times_mean_free_path_along_best_axis_1e-16_ohm_m2": 24.3, "resistivity_times_mean_free_path_along_worst_axis_1e-16_ohm_m2": 31.1}, "structure": {"cell": {"a": 6.728, "b": 11.633, "c": 6.728, "beta": 109.52}, "sites": [["Y", "4i", 0.2487, 0, 0.7541], ["Y", "8j", 0.2496, 0.1679, 0.2501], ["S", "2a", 0, 0, 0], ["S", "4g", 0, 0.3315, 0], ["S", "4h", 0, 0.1657, 0.5]], "relaxed_in": "r²SCAN", "starting_structure": "a calculated one from the Alexandria database"}, "ground_state": {"method": "r²SCAN", "program": "dft", "energy_above_hull_meV_per_atom": 0, "magnetic_order": "none"}, "notes_on_the_results": {"notes": ["The plasma frequency is 2.98 eV at 14° from a, 2.71 along b and 2.61 at 14° from the normal to the ab plane, with a root mean square of 2.77. On their own k-mesh, these sums have 0.43 states per eV and atom at the Fermi level.", "The resistivity times λ is 24.3 × 10⁻¹⁶ Ω m² at 16° from a, 26.5 along b and 31.1 at 16° from the normal to the ab plane, with a harmonic mean of 27.0."]}, "run_times": {"this_property": ["r²SCAN single point with band energies, 7 runs (11 atoms, 192 k-points): from 10 s (bands at 86 k-points) to 43 s (bands at 1,642 k-points) on 16 vCPUs (AMD EPYC), summing to 2.5 min.", "BoltzTraP2, band interpolation and Boltzmann transport, 4 runs (11 atoms, 6 bands): from 3 s (86 irreducible k-points) to 12 s (1,642 irreducible k-points) on 4 vCPUs (Intel Xeon), summing to 22 s.", "Together these used 42 vCPU-minutes."]}}